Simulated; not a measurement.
{"formula": "Pd3Si", "space_group": "C2/m", "property": "orbital make-up of the electronic states", "method": {"name": "r²SCAN, with Löwdin's projections of the states", "program": "our DFT code", "known_error": "In our tests on 61 crystals, our DFT code and VASP agreed within 0.05 eV on a centre and 1 point on a share nine times in ten, but another choice of orbitals often changes a share by 10 to 60% of itself, and typically moves a centre by 0.1 eV, or by 0.3 for an early metal's d and 0.7 for a metal's p."}, "notes": ["Our DFT code projects the states on free atoms' orbitals, made orthogonal by Löwdin's method, and our own script averages over energy, so counts and shares are approximate.", "A shell's centre is the mean energy of the middle 80% of its filled states, over all its element's atoms, and its marks are the means around their 10% and 90% points. Its count includes its share of the bonds, so a formally empty shell has one too.", "Energies are from the Fermi level, and states are counted down to −12 eV, or −17 for Si 3p. A shell may have gaps between its marks, so its centre is a mean and needn't be a level. Weight in a distant band can pull a mark far out, and the centre too.", "Densities of states are of both spins, and are converged to about 5%, except beside narrow peaks and in dips. Those at the Fermi level are averaged over about 0.1 eV, so beside a steep edge they take in its tail.", "The rest of the states lies in shells that aren't named, such as most elements' outer s, or in no orbital, as between the atoms. Most metals' empty p shells aren't projected on, so their neighbours' counts and shares take in part of that weight."], "caution": "The crystal's structure or ground state is in some doubt; see the notes after the results.", "values": {"filled_shells": {"Pd 4d": {"electrons_per_atom": 9.3, "centre_eV": -3.3, "lower_mark_eV": -5.5, "upper_mark_eV": -1.3}, "Si 3p": {"electrons_per_atom": 2.5, "centre_eV": -4.72, "lower_mark_eV": -6.4, "upper_mark_eV": -1.4}}, "states_at_the_fermi_level_per_eV_per_atom": 0.15, "mean_states_per_eV_per_atom_in_ranges_from_the_fermi_level": {"−1.5 to 0 eV": 0.7, "−0.3 to 0 eV": 0.24, "0 to 0.3 eV": 0.14, "0 to 1.5 eV": 0.28}, "shares_at_the_fermi_level_percent": {"Pd 4d": 55, "Si 3p": 24, "the rest": 21}, "states_at_the_fermi_level_per_eV_per_atom_of_its_element": {"Pd 4d": 0.11, "Si 3p": 0.14}}, "structure": {"cell": {"a": 7.687, "b": 7.742, "c": 5.401, "beta": 133.98}, "sites": [["Pd", "4g", 0, 0.1842, 0], ["Pd", "4h", 0, 0.2759, 0.5], ["Pd", "4i", 0.2867, 0, 0.6348], ["Si", "4i", 0.2787, 0, 0.0586]], "relaxed_in": "r²SCAN", "starting_structure": "a calculated one from the Alexandria database"}, "ground_state": {"method": "r²SCAN", "program": "our DFT code", "energy_above_hull_meV_per_atom": 72, "magnetic_order": "none"}, "notes_on_the_results": {"notes": ["Within 1.5 eV of the Fermi level the density of states, per eV and atom and averaged over about 0.1 eV, is highest (1.14) at −1.30 eV. Within 1.5 eV of the Fermi level it is lowest (0.12) at +0.10 eV.", "The remaining notes are on the crystal's structure and ground state.", "The crystal lies 72 meV per atom above another structure of this formula, one from the Materials Project in space group Pnma."]}, "run_times": {"this_property": ["Our DFT code, r²SCAN single point with density of states (8 atoms, 576 k-points, 3,825-point k-mesh for the density of states): 49 s on 16 vCPUs (AMD EPYC)."]}}